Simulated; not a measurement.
{"formula": "AgZrO(AsO4)", "space_group": "C2/c", "property": "phonon spectrum", "method": {"name": "harmonic phonons by finite displacements in r²SCAN", "program": "Our DFT code for the forces and phonopy 4.13 for the interpolation, with our own scripts for the force constants and sums", "known_error": "In our tests of r²SCAN, 11 of 136 crystals with a measured structure had an imaginary mode, and in 7 crystals whose lowest mode was at 20i to 73i cm⁻¹, VASP's lay within 9 cm⁻¹ of it."}, "notes": ["The force constants are from frozen waves at 6 distinct wavevectors, on a superlattice that is at least 11 Å across.", "The LO–TO splitting is from Born charges and ε∞ found by perturbation theory in our DFT code with r²SCAN.", "The zone's boundary is listed only where a wave doubles the cell.", "The dispersion's lines are in the reciprocal axes of the conventional cell, and run from Γ up to the wave that doubles the primitive cell. A point with * is interpolated, which is least sure for the lowest branches, and can make a real mode imaginary. At ζ = 0 the longitudinal modes have their shift for that direction. A mode with * that lies below the lowest calculated one may be the interpolation's own error.", "A negative frequency is an imaginary one.", "Wavevectors q are in the reciprocal axes of the conventional cell. After ≡ comes the shortest equivalent one.", "The remaining notes are on the crystal's structure and ground state.", "r²SCAN puts Cu's and Ag's filled d levels too high, so such a compound's gap is typically 0.8 to 1.5 eV too narrow, and can close."], "caution": "Some of these results are doubtful; see the notes after them.", "values": {"has_imaginary_modes": true, "most_imaginary_frequency_cm-1": -28, "most_imaginary_at": "Γ", "highest_frequency_cm-1": 924, "optical_frequencies_at_gamma_cm-1": [-28, 40, 42, 60, 63, 96, 98, 106, 117, 128, 138, 156, 168, 177, 193, 216, 218, 231, 240, 254, 255, 261, 275, 306, 311, 349, 365, 382, 404, 410, 412, 425, 440, 443, 455, 457, 704, 779, 792, 798, 806, 811, 871, 891, 904], "frequencies_at_zone_boundary_cm-1": {"q = (1/2, 1/2, 0)": [23, 40, 40, 59, 60, 71, 75, 81, 92, 100, 119, 126, 131, 141, 162, 170, 180, 186, 199, 203, 212, 251, 252, 263, 278, 299, 301, 319, 354, 381, 383, 390, 413, 420, 431, 443, 453, 456, 482, 714, 785, 801, 804, 807, 852, 877, 891, 922], "q = (1, 0, 0) ≡ (0, 1, 0)": [24, 37, 38, 52, 67, 71, 79, 90, 96, 112, 119, 121, 146, 155, 170, 173, 188, 189, 201, 209, 217, 228, 228, 271, 288, 289, 292, 326, 363, 375, 377, 407, 410, 427, 435, 442, 454, 461, 467, 703, 790, 803, 809, 814, 865, 874, 892, 911], "q = (1/2, 1/2, 1/2)": [24, 38, 44, 49, 52, 66, 78, 89, 92, 101, 115, 136, 153, 159, 167, 184, 192, 205, 214, 219, 228, 234, 244, 267, 268, 269, 308, 319, 358, 359, 374, 391, 409, 418, 421, 436, 450, 479, 634, 658, 787, 798, 809, 814, 844, 870, 896, 924], "q = (0, 0, 1/2)": [38, 38, 48, 48, 57, 57, 72, 72, 96, 96, 118, 118, 141, 141, 179, 179, 194, 194, 216, 216, 240, 240, 260, 260, 276, 276, 322, 322, 346, 346, 385, 385, 412, 412, 432, 432, 456, 456, 665, 665, 785, 785, 806, 806, 875, 875, 905, 905], "q = (1, 0, 1/2) ≡ (0, 1, 1/2)": [38, 38, 48, 48, 66, 66, 102, 102, 116, 116, 126, 126, 156, 156, 174, 174, 191, 191, 216, 216, 219, 219, 258, 258, 270, 270, 310, 310, 384, 384, 388, 388, 396, 396, 430, 430, 463, 463, 634, 634, 801, 801, 809, 809, 865, 865, 905, 905]}, "dispersion_cm-1": {"(ζ, 0, 0)": {"ζ = 0": [-28, 0, 0, 0, 40, 42, 63, 70, 98, 99, 106, 117, 136, 138, 156, 171, 184, 193, 218, 231, 240, 244, 254, 261, 275, 306, 311, 339, 349, 365, 382, 404, 410, 412, 434, 440, 443, 457, 474, 704, 792, 795, 798, 811, 871, 891, 894, 904], "ζ = 1/2*": [22, 36, 40, 57, 58, 61, 81, 88, 98, 105, 122, 133, 136, 138, 157, 166, 166, 200, 201, 212, 230, 235, 250, 261, 278, 289, 299, 324, 364, 372, 384, 386, 405, 422, 430, 441, 453, 468, 475, 715, 792, 797, 802, 814, 853, 872, 904, 909], "ζ = 1": [24, 37, 38, 52, 67, 71, 79, 90, 96, 112, 119, 121, 146, 155, 170, 173, 188, 189, 201, 209, 217, 228, 228, 271, 288, 289, 292, 326, 363, 375, 377, 407, 410, 427, 435, 442, 454, 461, 467, 703, 790, 803, 809, 814, 865, 874, 892, 911]}, "(0, ζ, 0)": {"ζ = 0": [-28, 0, 0, 0, 40, 42, 60, 63, 96, 99, 106, 117, 128, 138, 156, 168, 177, 193, 216, 230, 231, 240, 254, 255, 275, 280, 306, 349, 353, 365, 404, 408, 412, 424, 425, 443, 455, 457, 475, 704, 779, 798, 806, 811, 868, 891, 892, 904], "ζ = 1/4*": [-33, 26, 32, 41, 49, 57, 62, 67, 93, 94, 110, 123, 133, 133, 158, 166, 176, 186, 214, 222, 233, 240, 254, 262, 277, 281, 309, 343, 352, 363, 402, 406, 414, 424, 425, 446, 455, 456, 475, 703, 779, 800, 807, 809, 868, 885, 900, 903], "ζ = 1/2*": [-10, 33, 38, 40, 58, 68, 81, 87, 93, 102, 114, 129, 130, 147, 159, 170, 174, 178, 207, 209, 224, 240, 253, 270, 281, 285, 308, 332, 355, 360, 402, 402, 405, 423, 434, 451, 454, 454, 474, 703, 782, 802, 807, 808, 866, 881, 899, 908], "ζ = 1": [24, 37, 38, 52, 67, 71, 79, 90, 96, 112, 119, 121, 146, 155, 170, 173, 188, 189, 201, 209, 217, 228, 228, 271, 288, 289, 292, 326, 363, 375, 377, 407, 410, 427, 435, 442, 454, 461, 467, 703, 790, 803, 809, 814, 865, 874, 892, 911]}, "(0, 0, ζ)": {"ζ = 0": [-28, 0, 0, 0, 40, 46, 62, 63, 98, 100, 106, 117, 131, 138, 156, 168, 193, 196, 218, 231, 240, 254, 255, 261, 264, 275, 306, 311, 349, 375, 382, 404, 410, 412, 440, 442, 443, 457, 610, 704, 779, 792, 798, 811, 871, 890, 891, 904], "ζ = 1/4*": [16, 33, 35, 40, 43, 58, 62, 74, 92, 99, 117, 118, 139, 147, 156, 172, 185, 194, 213, 233, 239, 250, 256, 260, 268, 279, 313, 313, 345, 371, 377, 398, 410, 412, 436, 436, 448, 458, 628, 694, 781, 789, 802, 809, 872, 880, 900, 905], "ζ = 1/2": [38, 38, 48, 48, 57, 57, 72, 72, 96, 96, 118, 118, 141, 141, 179, 179, 194, 194, 216, 216, 240, 240, 260, 260, 276, 276, 322, 322, 346, 346, 385, 385, 412, 412, 432, 432, 456, 456, 665, 665, 785, 785, 806, 806, 875, 875, 905, 905]}}, "density_of_states": {"bin_width_cm-1": 50, "percent_of_modes": [7, 11, 9, 10, 9, 8, 4, 8, 9, 4, 0, 0, 1, 1, 1, 3, 5, 5, 3], "percent_imaginary": 0.1}, "mean_frequency_cm-1": null, "zero_point_energy_meV_per_atom": null, "vibrational_entropy_J_per_K_mol_atoms": null, "isochoric_heat_capacity_J_per_K_mol_atoms": null}, "structure": {"cell": {"a": 7.191, "b": 9.022, "c": 7.657, "beta": 115.51}, "sites": [["Ag", "4e", 0, 0.3226, 0.25], ["Zr", "4a", 0, 0, 0], ["As", "4e", 0, 0.6751, 0.25], ["O", "4e", 0, 0.0717, 0.25], ["O", "8f", 0.0878, 0.2182, 0.6205], ["O", "8f", 0.1844, 0.4393, 0.9018]], "relaxed_in": "r²SCAN", "starting_structure": "a calculated one from the Alexandria database"}, "ground_state": {"method": "r²SCAN", "program": "our DFT code", "energy_above_hull_meV_per_atom": 27, "magnetic_order": "none"}, "notes_on_the_results": {"notes": ["There are imaginary modes at 1 of the 6 wavevectors that were calculated. The lowest calculated mode is 28i cm⁻¹ at Γ. It has 70% of its kinetic energy on O, 19% on As and 11% on Ag. O moves furthest. So the crystal would distort at 0 K, unless zero-point motion prevents it. Heat can make such a structure stable, which harmonic phonons can't show.", "The optical frequencies at Γ are without the shift of the longitudinal modes, which takes none above the highest.", "The sums over the modes don't count as values, since they need every mode to be real. With every imaginary mode, which is 0.1% of all, taken as a real one of the same size, the sums over the zone give a mean frequency of 346 cm⁻¹, a zero-point energy of 64.3 meV per atom, and at 298 K an entropy of 24.6 and a heat capacity of 19.2 J/(K·mol of atoms). The lowest gap in the spectrum runs from 718 to 779 cm⁻¹."]}, "run_times": {"this_property": ["Our DFT code, r²SCAN single point (16 atoms, 96 k-points): 22 s on 4 vCPUs (Intel Xeon).", "Our DFT code, r²SCAN single point, 122 runs: from 9 s (16 atoms, 96 k-points) to 27 s (32 atoms, 48 k-points) on 16 vCPUs (AMD EPYC), summing to 36 min.", "Our DFT code, r²SCAN DFPT permittivity and Born charges with their ground state (16 atoms, 84 k-points, further k-points of its own for the field's response): 24 s on 16 vCPUs (AMD EPYC).", "phonopy, phonon spectrum and thermal properties from given force constants (16 atoms): 5 s on 4 vCPUs (AMD EPYC).", "phonopy, phonon density of states from given force constants (16 atoms): 2 s on 4 vCPUs (AMD EPYC).", "phonopy, phonon dispersion from given force constants (16 atoms): 2 s on 4 vCPUs (AMD EPYC).", "Together these used 9.7 vCPU-hours."]}}